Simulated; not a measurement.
{"formula": "MoRhPt6", "space_group": "C2/m", "property": "orbital make-up of the electronic states", "method": {"name": "r²SCAN, with Löwdin's projections of the states", "program": "our DFT code", "known_error": "In our tests on 61 crystals, our DFT code and VASP agreed within 0.05 eV on a centre and 1 point on a share nine times in ten, but another choice of orbitals often changes a share by 10 to 60% of itself, and typically moves a centre by 0.1 eV, or by 0.3 for an early metal's d and 0.7 for a metal's p."}, "notes": ["Our DFT code projects the states on free atoms' orbitals, made orthogonal by Löwdin's method, and our own script averages over energy, so counts and shares are approximate.", "A shell's centre is the mean energy of the middle 80% of its filled states, over all its element's atoms, and its marks are the means around their 10% and 90% points. Its count includes its share of the bonds, so a formally empty shell has one too.", "Energies are from the Fermi level, and states are counted down to −12 eV, or −17 for Mo 4d. A shell may have gaps between its marks, so its centre is a mean and needn't be a level. Weight in a distant band can pull a mark far out, and the centre too.", "Densities of states are of both spins, and are converged to about 5%, except beside narrow peaks and in dips. Those at the Fermi level are averaged over about 0.1 eV, so beside a steep edge they take in its tail.", "The rest of the states lies in shells that aren't named, such as most elements' outer s, or in no orbital, as between the atoms. Most metals' empty p shells aren't projected on, so their neighbours' counts and shares take in part of that weight.", "These states are calculated without spin–orbit coupling, which would split Pt 5d."], "values": {"filled_shells": {"Mo 4d": {"electrons_per_atom": 5.0, "centre_eV": -3.53, "lower_mark_eV": -6.7, "upper_mark_eV": -0.7}, "Rh 4d": {"electrons_per_atom": 8.3, "centre_eV": -2.5, "lower_mark_eV": -5.6, "upper_mark_eV": -0.5}, "Pt 5d": {"electrons_per_atom": 8.9, "centre_eV": -3.81, "lower_mark_eV": -6.4, "upper_mark_eV": -1.0}}, "states_at_the_fermi_level_per_eV_per_atom": 0.78, "mean_states_per_eV_per_atom_in_ranges_from_the_fermi_level": {"−1.5 to 0 eV": 1.08, "−0.3 to 0 eV": 0.77, "0 to 0.3 eV": 0.99, "0 to 1.5 eV": 0.84}, "shares_at_the_fermi_level_percent": {"Pt 5d": 55, "Rh 4d": 25, "Mo 4d": 13, "the rest": 7}, "states_at_the_fermi_level_per_eV_per_atom_of_its_element": {"Mo 4d": 0.83, "Rh 4d": 1.54, "Pt 5d": 0.57}}, "structure": {"cell": {"a": 8.823, "b": 3.889, "c": 7.831, "beta": 116.53}, "sites": [["Mo", "2a", 0, 0, 0], ["Rh", "2c", 0, 0, 0.5], ["Pt", "4i", 0.2508, 0, 0.8766], ["Pt", "4i", 0.2524, 0, 0.3741], ["Pt", "4i", 0.4974, 0, 0.7557]], "relaxed_in": "r²SCAN", "starting_structure": "a calculated one from the Alexandria database"}, "ground_state": {"method": "r²SCAN", "program": "our DFT code", "energy_above_hull_meV_per_atom": 22, "magnetic_order": "none"}, "notes_on_the_results": {"notes": ["Within 1.5 eV of the Fermi level the density of states, per eV and atom and averaged over about 0.1 eV, is highest (1.41) at −0.65 eV. Within 1.5 eV of the Fermi level it is lowest (0.53) at the upper end of that range."]}, "run_times": {"this_property": ["Our DFT code, r²SCAN single point with density of states (8 atoms, 10×10×10 k-mesh, 19×19×19 k-mesh for the density of states): 81 s on 16 vCPUs (AMD EPYC)."]}}